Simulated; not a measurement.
{"fragment": "MoI4", "formula": "MoI4", "face": "Mo₅Si₃(110)", "about": "Part of a network of reactions for the thermal atomic layer deposition of Mo5Si3 on itself. The slab was cut from the crystal at rev-vdW-DF2's lattice (a = 9.661, c = 4.905 Å), and is 6.8 Å thick, with its lowest 39% of atoms held and Si outermost. In rev-vdW-DF2 it had the lowest surface energy of 18 endings of 3 low-index faces that aren't polar, each in its smallest cell, at chemical potentials midway between those of the film's equilibria with its two neighbouring solids. In rev-vdW-DF2's tests of this slab with Cl, CO and an adatom, a finer k-mesh than the energies' moved an energy of adsorption by up to 0.01 eV (0.7%), a wider cell (where the site was the same) by 0.010 eV (0.5%), and more held layers by 0.11 eV (5.8%), where the percentages are of those energies' mean size.", "method": "Plane-wave PAW DFT. rev-vdW-DF2 made the structures and vibrations, from starts that learned potentials proposed, and r²SCAN+rVV10, optB88-vdW and RPBE are single points on those structures. optB88-vdW is close kin to rev-vdW-DF2, so their agreement shows little, and RPBE has no dispersion, so it binds large fragments too weakly. A star marks what is adsorbed. Each fragment is alone in its cell on a clean face, where a film that grows is crowded and rough. Energies are electronic, with no zero-point energy unless they say so. The slab is Mo30Si24, with its lowest 21 atoms held, in a cell of 1.01 nm² by 22.5 Å, with a dipole correction. Its k-mesh is 2×2 shifted for structures and 3×3 for energies, which are extrapolated from a Gaussian smearing of 0.2 eV. Each energy had a search for lower electronic states. rev-vdW-DF2's also tested for a magnet, and the other methods have spin only where it found one. Free molecules and solids were relaxed in rev-vdW-DF2 too, in cells and meshes of their own, and each method has one cutoff for them and the slab. Atoms count as bonded within 1.22 times the sum of their covalent radii plus 0.1 Å, and hollows of different stacking aren't told apart. Wavenumbers are with the slab held still, so by the reduced mass the stretch of a bond to one of its atoms is too low, by up to about half where that atom is much the lighter.", "search": "The learned potential PET-MAD relaxed 112 starts, which were made by bringing the free molecule down onto the face, and as that could put its centre on the slab, 72 more that were docked. It then tried 96 changes to the lowest. Another learned potential relaxed 144 more starts. DFT relaxed 5 of the proposed structures.", "known_errors": ["Against 9 binding energies of H, O and small molecules on Ru, Rh and Ir, derived from measurements, the mean absolute error was 0.33 eV (29% of the mean size) in rev-vdW-DF2, 0.49 (43%) in r²SCAN+rVV10, 0.33 (29%) in optB88-vdW and 0.29 (25%) in RPBE. In rev-vdW-DF2, all of them were too strong. RPBE's error is mostly that of NH₃ and two alkanes, which it binds too weakly or not at all. In rev-vdW-DF2, 7 differences between them of over 0.2 eV (0.61 on average) were 25% off, and 100% had the right sign. So rev-vdW-DF2 missed our pass mark (0.2 eV and 25%, with differences under 50% off and 85% right in sign). Trends between faces are barely tested. No measured case had a halogen, a precursor or a large ligand, or was on Mo or a compound.", "In all 26 whole reactions that were checked against tabulated enthalpies (of metal halides, carbonyls and RuO₄), all four methods put the way from the gaseous precursor to the film too far uphill, by a mean 1.6 to 1.9 eV a molecule (47% to 57% of the mean size). Their spread doesn't show this error, and how it's shared among the steps is unknown.", "A random 75 early fragments were searched again, about three times as hard and from another seed. In rev-vdW-DF2 that found a state over 0.1 eV lower (3% of a mean formation energy) in 6 of them, by at most 0.8 eV. The larger ones among them had had about 50 to 65 starts on PET-MAD, where later ones have 112."], "first_starts_that_became_something_else_on_PET-MAD": {"MoI3* + I*": 70}, "adsorption_energy_eV": {"reaction": "MoI4(g) → MoI4*", "unpaired_electrons_in_the_gas": 2, "rev-vdW-DF2": -3.69, "r²SCAN+rVV10": -3.5, "optB88-vdW": -3.6, "RPBE": -1.73, "range": "1.96 eV, 63% of their mean size (0.19 eV without RPBE)", "signs": "agree"}, "formation_energy_eV": {"reaction": "Mo(solid) + 4 HI(g) → MoI4* + 2 H2(g)", "rev-vdW-DF2": -4.63, "r²SCAN+rVV10": -4.86, "optB88-vdW": -4.87, "RPBE": -2.86, "range": "2.01 eV, 47% of their mean size (0.24 eV without RPBE)", "signs": "agree"}, "desorption": {"about": "Whole, by detailed balance with an ideal gas, assuming that every collision sticks with no barrier, on 15 sites a nm². It may react sooner. The adsorbate's atoms vibrate harmonically on a rigid slab, with imaginary modes and those under 50 cm⁻¹ raised to that, which understates the entropy of what is loosely bound.", "°C": [200, 300, 400], "rev-vdW-DF2_zero_point_change_on_adsorbing_eV": 0.02, "free_energy_of_adsorption_at_10_Pa_eV": {"rev-vdW-DF2": [-2.19, -1.89, -1.59], "r²SCAN+rVV10": [-2.0, -1.7, -1.4], "optB88-vdW": [-2.09, -1.79, -1.49], "RPBE": [-0.22, 0.08, 0.37]}, "log10_rate_constant_per_s": {"rev-vdW-DF2": [-19.8, -13.1, -8.5], "r²SCAN+rVV10": [-17.7, -11.4, -7.0], "optB88-vdW": [-18.7, -12.3, -7.7], "RPBE": [1.1, 4.1, 6.2], "range": [20.9, 17.2, 14.7], "range_without_RPBE": [2.1, 1.7, 1.5]}}, "in_rev-vdW-DF2": {"bonded": "Mo to 1 Mo and 2 Si; I to 2 Mo; I to 1 Si (×2)", "bonds_to_the_slab_Å": {"Mo1–Si(s)": [2.45, 2.45], "Mo1–Mo(s)": [2.81], "I2–Mo(s)": [2.83, 3.03], "I3–Si(s)": [2.98], "I4–Si(s)": [2.98]}, "own_bonds_Å": {"Mo1–I2": 2.8, "Mo1–I3": 2.77, "Mo1–I4": 2.77, "Mo1–I5": 2.77}, "bader_charge_e": -0.73, "bader_charges_e": {"Mo1": 0.55, "I2": -0.32, "I3": -0.29, "I4": -0.29, "I5": -0.37}, "work_function_eV": {"clean": 4.92, "with_it": 5.14}, "d_band_centre_of_the_bonded_atoms_when_clean_eV": -0.32, "largest_move_of_a_slab_atom_Å": 0.24, "wavenumbers_cm-1": "20 30 35 38 61 62 71 78 90 109 110 127 185 205 242", "poses_and_their_eV_above_it_on_the_structures_mesh": [["Mo to 1 Mo and 2 Si; I to 2 Mo; I to 1 Si (×2)", 0.0], ["Mo to 1 Mo and 2 Si; I to 1 Si (×2); I to 2 Mo", 0.0], ["Mo to 2 Mo and 1 Si; I to 1 Si (×2); I to 2 Mo; I to 2 Mo and 1 Si", 0.25]], "structure_Å": "Mo1 0.00 0.00 1.80; I2 1.90 2.05 1.74; I3 -1.82 1.96 2.53; I4 2.08 -1.67 2.53; I5 -1.74 -1.87 2.86; Mo(s) 0.75 0.81 -0.78; Si(s) 0.13 -1.67 0.01; Si(s) -1.67 0.01 0.01; Mo(s) 2.57 2.77 -0.91; Si(s) -3.40 1.75 0.01; Si(s) 1.99 -3.26 0.01"}, "doubts": ["Some of these results are doubtful; see the notes after them."], "notes_on_the_results": {"doubts": ["In DFT 2 of its 5 starts didn't stay whole, and the lowest of those became MoI3* + I*, so this minimum may be a high and short-lived one, whose energy is no guide to how strongly the face binds it."]}, "run_times": ["a search for a fragment's poses with the learned potential PET-MAD (59 atoms): 1,057 s on 16 vCPUs (AMD EPYC).", "relaxations with a learned potential, and not DFT (59 atoms): 31 s on one shared H100.", "rev-vdW-DF2 relaxation of a slab, 6 runs (54 to 59 atoms): 20 to 427 s each on 16 vCPUs (AMD EPYC, Intel Xeon).", "rev-vdW-DF2 single point on a slab, with a search for lower electronic states, 3 runs (54 to 59 atoms): 14 to 304 s each on 16 vCPUs (AMD EPYC, Intel Xeon).", "r²SCAN+rVV10 single point on a slab, with a search for lower electronic states, 2 runs (54 to 59 atoms): 105 to 121 s each on 16 vCPUs (AMD EPYC, Intel Xeon).", "optB88-vdW single point on a slab, with a search for lower electronic states, 2 runs (54 to 59 atoms): 19 to 33 s each on 16 vCPUs (AMD EPYC, Intel Xeon).", "RPBE single point on a slab, with a search for lower electronic states, 2 runs (54 to 59 atoms): 16 to 23 s each on 16 vCPUs (AMD EPYC).", "rev-vdW-DF2 force constants of an adsorbate by finite differences in the DFT code (59 atoms): 294 s on 16 vCPUs (Intel Xeon)."]}